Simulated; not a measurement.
{"formula": "CeAl2AmO6", "space_group": "Imm2", "property": "orbital make-up of the electronic states", "method": {"name": "r²SCAN+U (U = 1 eV on Ce), with Löwdin's projections of the states", "program": "dft", "known_error": "We haven't tested it with a U on an f shell, and without a U another choice of orbitals often changes a share by 10 to 60% of itself, and typically moves a centre by 0.1 eV, or by 0.3 for an early metal's d and 0.7 for a metal's p."}, "notes": ["The DFT code projects the states on free atoms' orbitals, made orthogonal by Löwdin's method, and our own script averages over energy, so counts and shares are approximate.", "A shell's centre is the mean energy of the middle 80% of its filled states, over all its element's atoms, and its marks are the means around their 10% and 90% points. Its count includes its share of the bonds, so a formally empty shell has one too.", "What a shell has below the lowest energy that is counted, as in the 2s bands of N, O and F, is left out, so its count can be short.", "Energies are from the Fermi level, and states are counted down to −12 eV. A shell may have gaps between its marks, so its centre is a mean and needn't be a level. Weight in a distant band can pull a mark far out, and the centre too.", "The U lowers the filled states of the shell that it acts on and raises the empty ones, so these figures depend on its size.", "In reality the 5f states of Am are much changed by spin–orbit coupling and by correlation, which are left out, so their figures are only a rough guide.", "Densities of states are of both spins, and are converged to about 5%, except beside narrow peaks and in dips. Those at the Fermi level are averaged over about 0.1 eV, so beside a steep edge they take in its tail.", "Most metals' empty p shells aren't projected on, so their neighbours' counts and shares take in part of that weight.", "The d shells of Ce and Am are wide enough to take in part of the neighbours' states, so their weight in the filled states and at the Fermi level can be too high.", "These states are calculated without spin–orbit coupling, which would split Ce 4f.", "The remaining notes are on the crystal's structure and ground state.", "One compound that might be among its lowest competing phases, Ce₅Am₁₁O₂₄ (structure by analogy, space group P1, with 40 atoms in its primitive cell), went uncalculated, so the energy above the hull may be too low.", "Nearly all the compounds of Am from which the hull is built are copies of like elements' compounds, so a missing competing phase is likelier than usual.", "A partly filled 5f shell has several states in r²SCAN, and a calculation can end in one that is up to 0.1 eV per atom above the lowest, with another gap and another ranking of the magnetic orders. In our tests against measurement, r²SCAN bound trivalent americium too weakly, by about 0.8 eV for each Am atom, and tetravalent by 0.4. So it can make americium divalent where it really isn't.", "The ground state's moments on americium are the spins alone, without the orbital moments that spin–orbit coupling brings. In trivalent americium, the usual kind, the orbital moment cancels the spin, so americium may really have no moment.", "r²SCAN+U can choose the wrong magnetic order, or give one to a crystal that really has none.", "With a U, an order of the f orbitals can distort a crystal far more than it really does."], "caution": "The crystal's structure or ground state is in some doubt; see the notes after the results.", "values": {"filled_shells": {"Ce 5d": {"electrons_per_atom": 1.2, "centre_eV": -4.86, "lower_mark_eV": -6.9, "upper_mark_eV": -3.0}, "Ce 4f": {"electrons_per_atom": 1.1, "centre_eV": -0.52, "lower_mark_eV": -3.8, "upper_mark_eV": 0.0}, "Al 3p": {"electrons_per_atom": 0.6, "centre_eV": -6.14, "lower_mark_eV": -7.7, "upper_mark_eV": -4.1}, "Am 6d": {"electrons_per_atom": 1.1, "centre_eV": -4.91, "lower_mark_eV": -7.2, "upper_mark_eV": -2.9}, "Am 5f": {"electrons_per_atom": 6.3, "centre_eV": -1.01, "lower_mark_eV": -2.4, "upper_mark_eV": -0.4}, "O 2p": {"electrons_per_atom": 5.0, "centre_eV": -4.44, "lower_mark_eV": -7.0, "upper_mark_eV": -2.7}}, "states_at_the_fermi_level_per_eV_per_atom": 0.27, "mean_states_per_eV_per_atom_in_ranges_from_the_fermi_level": {"−1.5 to 0 eV": 0.47, "−0.3 to 0 eV": 0.38, "0 to 0.3 eV": 0.24, "0 to 1.5 eV": 0.068}, "shares_at_the_fermi_level_percent": {"Ce 4f": 73, "Am 5f": 23, "O 2p": 3, "Am 6d": 1}, "states_at_the_fermi_level_per_eV_per_atom_of_its_element": {"Ce 5d": 0.003, "Ce 4f": 1.99, "Al 3p": 0.001, "Am 6d": 0.016, "Am 5f": 0.63, "O 2p": 0.015}}, "structure": {"cell": {"a": 5.319, "b": 7.47, "c": 5.364}, "sites": [["Ce", "2a", 0, 0, 0], ["Al", "4d", 0, 0.2502, 0.4984], ["Am", "2b", 0, 0.5, 0.9948], ["O", "2a", 0, 0, 0.5522], ["O", "2b", 0, 0.5, 0.4439], ["O", "8e", 0.2492, 0.2784, 0.7493]], "relaxed_in": "r²SCAN+U (U = 1 eV on Ce)", "starting_structure": "a guess, made by putting other elements into another crystal's structure, with its cell estimated from like compounds, by learned potentials and a fit to DFT's volumes"}, "ground_state": {"method": "r²SCAN+U", "program": "dft", "energy_above_hull_meV_per_atom": 7, "magnetic_order": "ferromagnetic"}, "notes_on_the_results": {"notes": ["Within 1.5 eV of the Fermi level the density of states, per eV and atom and averaged over about 0.1 eV, is highest (1.43) at −1.25 eV. It stays above half of that from −1.38 to −1.18 eV. Within 1.5 eV of the Fermi level it is lowest (0.000) at +1.15 eV.", "The remaining notes are on the crystal's structure and ground state.", "The crystal's relaxation began in space group Cm with 10 atoms in the primitive cell, and ended within 0.03 Å of the higher symmetry of space group Imm2.", "An order of the f orbitals strains the crystal by up to 0.2% and shifts atoms by up to 0.02 Å, which is averaged out in the structure that is given.", "The electrons with a U may settle in several states, and this is the lowest that a search found in this cell.", "r²SCAN puts the filled 5f levels of americium too high and the empty ones too low, which can close a gap, and then makes its magnetic order unreliable. Such salts are usually insulators, so the real crystal may well have a gap.", "Spin–orbit coupling takes the ground state's density of states at the Fermi level from 0.27 to 0.18 per eV per atom."]}, "run_times": {"this_property": ["r²SCAN+U single point with density of states (10 atoms, 8×8×8 k-mesh, 15×15×15 k-mesh for the density of states, spin-polarised): 5.8 min on 16 vCPUs (Intel Xeon)."]}}